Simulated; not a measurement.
{"formula": "Ca2MgAu4Sn3", "space_group": "P-4m2", "property": "orbital make-up of the electronic states", "method": {"name": "r²SCAN, with Löwdin's projections of the states", "program": "our DFT code", "known_error": "In our tests on 61 crystals, our DFT code and VASP agreed within 0.05 eV on a centre and 1 point on a share nine times in ten, but another choice of orbitals often changes a share by 10 to 60% of itself, and typically moves a centre by 0.1 eV, or by 0.3 for an early metal's d and 0.7 for a metal's p."}, "notes": ["Our DFT code projects the states on free atoms' orbitals, made orthogonal by Löwdin's method, and our own script averages over energy, so counts and shares are approximate.", "A shell's centre is the mean energy of the middle 80% of its filled states, over all its element's atoms, and its marks are the means around their 10% and 90% points. Its count includes its share of the bonds, so a formally empty shell has one too.", "Energies are from the Fermi level, and states are counted down to −12 eV, or −17 for Sn 5s and Sn 5p. A shell may have gaps between its marks, so its centre is a mean and needn't be a level. Weight in a distant band can pull a mark far out, and the centre too.", "Densities of states are of both spins, and are converged to about 5%, except beside narrow peaks and in dips. Those at the Fermi level are averaged over about 0.1 eV, so beside a steep edge they take in its tail.", "The rest of the states lies in shells that aren't named, such as most elements' outer s, or in no orbital, as between the atoms. Most metals' empty p shells aren't projected on, so their neighbours' counts and shares take in part of that weight.", "The empty d shell of Ca is projected on for the shares, and not for the counts.", "The d shell of Ca is wide enough to take in part of the neighbours' states, so its weight at the Fermi level can be too high.", "These states are calculated without spin–orbit coupling, which would split Au 5d and Sn 5p."], "values": {"filled_shells": {"Au 5d": {"electrons_per_atom": 9.7, "centre_eV": -5.05, "lower_mark_eV": -6.0, "upper_mark_eV": -3.8}, "Sn 5s": {"electrons_per_atom": 1.6, "centre_eV": -7.66, "lower_mark_eV": -9.6, "upper_mark_eV": -2.3}, "Sn 5p": {"electrons_per_atom": 3.5, "centre_eV": -3.02, "lower_mark_eV": -6.2, "upper_mark_eV": -0.5}}, "states_at_the_fermi_level_per_eV_per_atom": 0.41, "mean_states_per_eV_per_atom_in_ranges_from_the_fermi_level": {"−1.5 to 0 eV": 0.43, "−0.3 to 0 eV": 0.41, "0 to 0.3 eV": 0.38, "0 to 1.5 eV": 0.3}, "shares_at_the_fermi_level_percent": {"Sn 5p": 39, "Ca 3d": 22, "Au 5d": 9, "Sn 5s": 3, "the rest": 27}, "states_at_the_fermi_level_per_eV_per_atom_of_its_element": {"Ca 3d": 0.45, "Au 5d": 0.094, "Sn 5s": 0.037, "Sn 5p": 0.53}}, "structure": {"cell": {"a": 4.524, "c": 11.509}, "sites": [["Ca", "2g", 0, 0.5, 0.2631], ["Mg", "1a", 0, 0, 0], ["Au", "1c", 0.5, 0.5, 0.5], ["Au", "1d", 0, 0, 0.5], ["Au", "2g", 0, 0.5, 0.8653], ["Sn", "1b", 0.5, 0.5, 0], ["Sn", "2g", 0, 0.5, 0.636]], "relaxed_in": "r²SCAN", "starting_structure": "a calculated one from the Alexandria database"}, "ground_state": {"method": "r²SCAN", "program": "our DFT code", "energy_above_hull_meV_per_atom": 69, "magnetic_order": "none"}, "notes_on_the_results": {"notes": ["Within 1.5 eV of the Fermi level the density of states, per eV and atom and averaged over about 0.1 eV, is highest (0.46) at −0.45 eV. Within 1.5 eV of the Fermi level it is lowest (0.21) at +1.45 eV."]}, "run_times": {"this_property": ["Our DFT code, r²SCAN single point with density of states, 2 runs (10 atoms, 192 k-points, 1,350-point k-mesh for the density of states): 25 to 55 s each on 16 vCPUs.", "Of these, the runs added for the analysis of the shells (methods run: r²SCAN) used 6.7 vCPU-minutes.", "Of these, the runs added for the analysis of the Fermi level (methods run: r²SCAN) used 15 vCPU-minutes.", "A calculation may also rest on runs that weren't added for it."]}}